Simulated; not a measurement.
{"formula": "MnGeF4", "space_group": "Pmn2_1", "property": "dielectric response", "method": {"name": "r²SCAN+U (U = 1.7 eV on Mn) finite displacements for the vibrations and the Born charges, by forces and Berry phases, and HSE06 perturbation theory for the electronic permittivity, at 0 K, in its magnetic order and averaged over that order's domains", "program": "dft", "known_error": "In our tests of this method on magnetic insulators in which HSE06 gave a value, most of them with a U, the electronic permittivity was typically 5% from the measured one (12 crystals, whose mean errors reached 10%), and the static one typically 7% (15, many measured at room temperature, whose mean errors reached 21%)."}, "notes": ["Perturbation theory here doesn't take r²SCAN with spin, so the electronic permittivity is HSE06's, on the same structure.", "The indices and the reflectance, at normal incidence, hold well below the gap and above the vibrations, and the polarisability is by Clausius and Mossotti's relation. A single permittivity is a mean over directions, and the single index and the reflectance follow from the mean electronic permittivity. The principal indices are listed lowest first, and the birefringence is their spread.", "Tensors have x along a and y in the plane of a and b, and a Born tensor is that of the atom at its site's listed position, with a row for each direction of the field. An element's sites are numbered in the structure's order.", "The listed frequencies are harmonic, at Γ and transverse, with each degenerate set given once, and a negative one is imaginary. Stability away from Γ wasn't calculated.", "The remaining notes are on the crystal's structure and ground state.", "In our tests on five chlorides and bromides, the gap in r²SCAN with a U was up to 1.5 eV too narrow. We have tested no fluoride, whose gap may be several eV too narrow.", "r²SCAN+U can choose the wrong magnetic order, or give one to a crystal that really has none."], "caution": "The crystal's structure or ground state is in some doubt; see the notes after the results.", "structure": {"cell": {"a": 6.591, "b": 3.902, "c": 6.924}, "sites": [["Mn", "2a", 0, 0.0186, 0], ["Ge", "2a", 0, 0.5593, 0.4868], ["F", "2a", 0, 0.5205, 0.1002], ["F", "2a", 0, 0.7882, 0.7256], ["F", "4b", 0.2031, 0.8641, 0.3994]], "relaxed_in": "r²SCAN+U (U = 1.7 eV on Mn)", "starting_structure": "a calculated one from the Alexandria database"}, "values": {"static_permittivity": null, "electronic_permittivity": 2.5, "ionic_permittivity": null, "refractive_index": 1.58, "principal_refractive_indices": [1.576, 1.581, 1.586], "birefringence": 0.01, "reflectance_below_the_gap": 0.051, "electronic_polarisability_Å3_per_formula_unit": 7.08, "static_permittivity_tensor": null, "electronic_permittivity_tensor": [[2.5, 0, 0], [0, 2.48, 0], [0, 0, 2.52]], "born_charges_e": [{"site": "Mn", "mean": 2.48, "tensor": [[2.57, 0, 0], [0, 2.59, 0.07], [0, 0.17, 2.28]]}, {"site": "Ge", "mean": 2.42, "tensor": [[2.14, 0, 0], [0, 2.56, 0.18], [0, 0.15, 2.54]]}, {"site": "F1", "mean": -1.23, "tensor": [[-0.85, 0, 0], [0, -1.59, -0.07], [0, 0.03, -1.26]]}, {"site": "F2", "mean": -1.24, "tensor": [[-0.56, 0, 0], [0, -1.06, -0.65], [0, -0.89, -2.11]]}, {"site": "F3", "mean": -1.21, "tensor": [[-1.65, -0.7, 0.11], [-0.52, -1.25, 0.12], [0.24, 0.27, -0.73]]}], "infrared_active_frequencies_cm-1": [-33, 68, 74, 83, 94, 112, 125, 137, 169, 180, 183, 213, 226, 230, 251, 265, 267, 284, 321, 380, 384, 408, 424, 492, 510, 534], "permittivity_that_each_adds": null, "other_optical_frequencies_cm-1": [49, 98, 124, 189, 198, 272, 436], "highest_polar_longitudinal_frequency_cm-1": 586}, "ground_state": {"method": "r²SCAN+U", "program": "dft", "energy_above_hull_meV_per_atom": 107, "magnetic_order": "antiferromagnetic"}, "notes_on_the_results": {"notes": ["The static permittivity is too unsure to count as a result. A vibration at Γ is imaginary, at 33i cm⁻¹, so in r²SCAN+U the crystal would distort, unless zero-point motion or heat holds it. The ions' response holds only at a minimum. Moving the atoms along the vibration at 33i cm⁻¹ would lower the space group to Pc. From the electrons and the real vibrations alone, the static permittivity would be 8.03 along a, 6.57 along b and 8.96 along c, with a mean of 7.85.", "The lowest optical vibration's kinetic energy is 88% F, and the highest one's 90% F.", "By site, the lowest vibration's kinetic energy is 35% F3, 28% F2 and 25% F1.", "For comparison, the crystal was relaxed again and calculated wholly in PBEsol, with a U of 3.9 eV on Mn. Its volume there is 2.0% larger. Its gap on the k-mesh is then 3.71 eV. That gives a mean electronic permittivity of 2.72 and no firm static one, with the lowest vibration at 2i cm⁻¹. That relaxation, and any run in PBEsol with phonons or Berry phases, count in this record's times, but not in its values.", "The remaining notes are on the crystal's structure and ground state.", "The crystal's relaxation moved far from the starting structure."]}, "run_times": {"this_property": ["r²SCAN+U finite-difference Γ-point phonons with their ground state (24 atoms, 3×3×3 k-mesh, spin-polarised): 4.5 min on 16 vCPUs (AMD EPYC).", "r²SCAN+U single point with Berry-phase polarisation (24 atoms, 3×3×3 k-mesh, spin-polarised): 26 s on 4 vCPUs (Intel Xeon).", "r²SCAN+U single point with Berry-phase polarisation, 36 runs (24 atoms, 3×3×3 k-mesh, spin-polarised): 8 to 30 s each on 16 vCPUs, summing to 10 min.", "HSE06 single point (24 atoms, 2×2×2 k-mesh, spin-polarised): 14 s on 16 vCPUs (AMD EPYC).", "HSE06 DFPT permittivity and Born charges with their ground state (24 atoms, 2×2×2 k-mesh, further k-points of its own for the field's response, spin-polarised): 2.7 min on 32 vCPUs (AMD EPYC).", "PBEsol+U single point (24 atoms, 3×3×3 k-mesh, spin-polarised): 20 s on 4 vCPUs (AMD EPYC).", "PBEsol+U single point (24 atoms, 5×5×5 k-mesh, spin-polarised): 18 s on 16 vCPUs (AMD EPYC).", "PBEsol+U relaxation (24 atoms, 3×3×3 k-mesh, spin-polarised, 9 steps): 24 s on 16 vCPUs (AMD EPYC).", "PBEsol+U single point with band energies, 3 runs (24 atoms, 5×5×5 k-mesh, spin-polarised): from 25 s (bands at 31 k-points) to 52 s (bands at 87 k-points) on 16 vCPUs (AMD EPYC), summing to 1.9 min.", "PBEsol+U DFPT Γ-point phonons, permittivity and Born charges with their ground state (24 atoms, 3×3×3 k-mesh, further k-points of its own for the field's response, spin-polarised): 2.5 min on 16 vCPUs (Intel Xeon).", "Together these used 6.8 vCPU-hours."]}}